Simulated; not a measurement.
{"property": "capture of carriers at a defect's level", "host": "monoclinic HfO₂", "formula": "HfO2", "space_group": "P2_1/c", "defect": "N on a site of O next to Sn on a site of Hf", "symbol": "N_O–Sn_Hf", "level": "(-1/-2)", "lies_on": "site 1 of O's 2 kinds (4 Hf at a mean 2.20 Å in the crystal)", "series": ["Capture at the levels of N_O–Sn_Hf in monoclinic HfO₂", "Capture at the (-1/-2) level of N_O in monoclinic HfO₂, alone and with a neighbouring defect", "Capture at the (-1/-2) level of Sn_Hf in monoclinic HfO₂, alone and with a neighbouring defect"], "method": "Every value is calculated by DFT, and not measured, in our plane-wave PAW DFT code. Each is under its method's name: the screened hybrid HSE06; DD-r²SCAN, which is r²SCAN with a share of 1/ε∞ = 0.22 of unscreened exact exchange; the middle-range hybrid HISS; or plain r²SCAN, whose gap is too narrow. The cell has 144 sites, on r²SCAN's lattice, with one mean-value k-point and smooth cutoffs centred on 510 eV (HSE06 and HISS) and 540 eV (DD-r²SCAN and r²SCAN). Each charge's start came from a search of many sites, shapes and spins in r²SCAN and HSE06, on an earlier build. HSE06 relaxed those starts. To find two states that a downhill path joins, one charge's structure is then given the other charge and relaxed. Each method relaxed both states at those spins, and followed each along the line through the minima, with closed shells kept unpolarised. Lower electronic states were searched for at both minima's structures, and not at the other points. The points take a looser SCF tolerance than the default, which moved a test's energy by under 0.2 meV. Where the carrier leaves its orbital on the defect, the difference of the two curves is extended as a straight line. Levels have Kumagai and Oba's correction (Phys. Rev. B 89, 195205), and count from that method's own band edges. The ions beyond the cell are added, as a second vibration that a point charge displaces, to the relaxation energies, Huang–Rhys factors, light, barriers and cross-sections. Cross-sections follow Alkauskas, Yan and Van de Walle (Phys. Rev. B 90, 075202), on each method's anharmonic curves. All take HSE06's electron–phonon coupling with the bands within 26 meV of the edge, uncorrected for the cell's charge, and a point charge's Sommerfeld factor at HSE06's harmonic mean mass. That analysis is by our own code. There is no spin–orbit coupling, dispersion term, vibrational entropy or narrowing of the gap by vibrations.", "lab_check": {"result": "This kind missed most of the marks that were set before it was compared with measurements. Only its levels passed. The figures are HSE06's, mostly for Si, Ge and GaN, and no gate oxide or silicon nitride was checked.", "levels": "Passed in HSE06 and DD-r²SCAN, and missed in the other two. 55 of 57 were found, and missed by 0.13 eV on average (10% of the gap), and by up to 0.67. DD-r²SCAN's missed by 0.13, HISS's by 0.18 and r²SCAN's by 0.28. Differences within a host missed by 0.14 eV, which is 90% of their mean size, though those over 0.2 eV had the right sign in 93% of pairs. The only three in oxides (Ga₂O₃ and ZnO) were all about 0.4 eV too shallow (34 to 71% of their depth). HSE06's gaps of GaN and AlN are 8% too narrow, and the other hybrids' 5 to 16% too wide. Oxides' gaps may be further off.", "relaxation_energies": "Missed. 20 were too large by 0.17 eV on average (53% of the measured mean), as an offset and not a factor, and the other hybrids' were larger still. In GaN about 0.07 eV of that comes from how the measured ones are defined. Changes within a host were good to 28%, and those over 0.1 eV had the right sign in 96% of pairs. Ten phonon energies were 37% too low, largely as they leave out the ions beyond the cell.", "light": "Missed. All 16 energies were too low, by 0.45 eV on average (17%; DD-r²SCAN's missed by 12% and HISS's by 11%) and by up to 1.3 in ZnO, though changes over 0.2 eV within a host all had the right sign. Ten widths in GaN were within 11% on average, but their order was unreliable.", "cross_sections": "Missed badly. 30 of 44 got a value. The 16 that release under three times their relaxation energy were off by a median factor of 10, and by up to 10⁵. The other 14 were off by a median factor of about 6,000, and by up to 10¹⁰ or more, nearly all too low, as were all 7 at attractive centres.", "barriers": "Missed. The cross-sections' own had a value for only 11, which missed by 0.02 eV on average, or as much as their size. Of the 16 classical barriers on the curves, 8 were under 0.1 eV, and the rest were 0.12 to 2.3 eV. So a high barrier or a small cross-section here doesn't show that the real capture is slow."}, "known_error": "A random sample, of 69 levels of 25 defects, was repeated in HSE06 in a cell about twice as large, at one k-point. In gaps over 2 eV the levels moved by 0.3% of the gap on average, the relaxation energies by 1.5% of their mean and the barriers by 5% of theirs. In narrower gaps those were 1.3%, 7% and 27%, the last mostly in a few cases. Cross-sections typically moved under twofold, but at worst by over 10⁵ (in Ge). By the later, fuller set of those repeats, about one in nine distances between the minima, and one in seven Huang–Rhys factors, moved by 10% or more. Searching 26 crossings in all coordinates changed their barriers by about 20% of their mean, and lowered 5 by over 0.1 eV. In a small cell, VASP's HSE06 repeated 172 sums of the two relaxation energies to 0.3% of their mean in the wider gaps, and to 0.5% in the narrower. In one more it ended in another electronic state, and was 55% higher. A barrier that rests on an extended curve is rough. Searching 61 defects again, with three times the random moves, found a lower state at 7 of their 183 stable charges (4%).", "definitions": "Q is the mass-weighted distance along the straight line from the higher charge's minimum (x = 0) to the lower's (x = 1). A charge's relaxation energy is its energy at the other's structure above its own minimum. Its phonon energy is from the cell's curvature along Q about that minimum, and its Huang–Rhys factor counts the phonons in its relaxation. A barrier on the curves is the least classical energy at which the two states meet, with the carrier at its band's edge. Tunnelling or a crossing off the line can make a real activation energy far lower, and a repulsive centre's field adds to it. Marcus's is (released − λ)²/4λ, for the mean relaxation energy λ, where the two are within twofold. A capture is inverted if it releases more than the final charge's relaxation energy. Light's energies are vertical ones, between the level and that band's edge. They're given where they lie in the gap and both charges keep the carrier on the defect, and don't show that it glows. A width is at half height, for a Gaussian. It takes one vibration along the line for all those in the cell, and so is narrower than they would give wherever soft and stiff ones both take part. A cross-section is for direct capture by many phonons alone, into one final structure, and is the coefficient over √(3kT/m), with the density-of-states mass. It leaves out capture through excited or hydrogen-like states, other vibrations, Auger capture and light, so a real one can be far larger. The carrier is taken to be in its band, though many oxides trap holes by themselves. A host's atom between the sites, with an empty site beside it, has sometimes just swung aside by about 1 Å, with its bonds whole. A small v is a vacancy.", "notes_with_values_in_HSE06_unless_they_name_another_method": ["In this host HSE06 traps a hole with no defect, about 0.11 eV from its band's edge. So a defect binds one only by as much as its level is deeper than that.", "Some of these results are doubtful; see the notes after them."], "band_gap_eV": {"HSE06": 5.72, "DD-r²SCAN": 6.58, "HISS": 6.58, "r²SCAN": 4.59}, "level_above_valence_band_eV": {"HSE06": 5.3, "DD-r²SCAN": 5.88, "HISS": 6.11, "r²SCAN": 4.48}, "distance_between_the_minima_u½Å": {"HSE06": 2.23, "DD-r²SCAN": 2.42, "HISS": 2.53, "r²SCAN": 1.99}, "longest_move_of_an_atom_Å": {"HSE06": 0.28, "DD-r²SCAN": 0.32, "HISS": 0.33, "r²SCAN": 0.24}, "part_of_each_relaxation_energy_from_ions_beyond_the_cell_eV": 0.28, "states": [{"charge": -1, "net_spin_μB": 0, "structure_in_HSE06": "One N lies on a 4-fold site of O, with 1 Sn at 2.05 Å, 3 Hf at 2.15 to 2.22 Å and 4 O at 2.57 to 2.71 Å. One Sn lies on a 7-fold site of Hf, with 6 O at 2.04 to 2.55 Å and 1 N at 2.05 Å. Those two atoms are 2.05 Å apart.", "relaxation_energy_eV": {"HSE06": 1.23, "DD-r²SCAN": 1.35, "HISS": 1.44, "r²SCAN": 1.06}, "phonon_energy_meV": {"HSE06": 45, "DD-r²SCAN": 45, "HISS": 45, "r²SCAN": 45}, "Huang_Rhys_factor": {"HSE06": 25.0, "DD-r²SCAN": 27.0, "HISS": 29.0, "r²SCAN": 21.0}}, {"charge": -2, "net_spin_μB": 1, "structure_in_HSE06": "One N lies on a 4-fold site of O, with 3 Hf at 2.12 to 2.15 Å, 1 Sn at 2.13 Å and 3 O at 2.54 to 2.74 Å. One Sn lies on a 7-fold site of Hf, with 6 O at 2.06 to 2.53 Å and 1 N at 2.13 Å. Those two atoms are 2.13 Å apart.", "relaxation_is_a_rough_one_from_an_extended_curve_in": "HSE06, DD-r²SCAN, HISS and r²SCAN", "relaxation_energy_eV": {"HSE06": 0.9, "DD-r²SCAN": 0.96, "HISS": 1.04, "r²SCAN": 0.79}, "phonon_energy_meV": {"HSE06": 35, "DD-r²SCAN": 34, "HISS": 34, "r²SCAN": 33}, "Huang_Rhys_factor": {"HSE06": 21.0, "DD-r²SCAN": 24.0, "HISS": 26.0, "r²SCAN": 19.0}}], "electron_capture": {"reaction": "N_O–Sn_Hf(-1) + e⁻ → N_O–Sn_Hf(-2)", "centre": "repulsive", "energy_released_eV": {"HSE06": 0.42, "DD-r²SCAN": 0.7, "HISS": 0.46, "r²SCAN": 0.11}, "barrier_rests_on_an_extended_curve_in": "HSE06, DD-r²SCAN, HISS and r²SCAN", "barrier_on_the_curves_eV": {"HSE06": 0.08, "DD-r²SCAN": 0.02}, "Marcus's_barrier_eV": {"HSE06": 0.1, "DD-r²SCAN": 0.04, "HISS": 0.12, "r²SCAN": 0.18}, "absorbed_light_that_frees_the_carrier_eV": {"HSE06": 1.65, "DD-r²SCAN": 2.05, "HISS": 1.9, "r²SCAN": 1.16}, "direct_multiphonon_cross_section_at_300_K_cm²": {"HSE06": 6.2e-17, "DD-r²SCAN": 6.1e-16, "HISS": 3e-17, "r²SCAN": 1.7e-18}, "its_range_among_the_hybrids_in_decades": 1.3, "in_HSE06": {"coupling_eV_per_u½Å": 0.092, "coupling_taken_at": "N_O–Sn_Hf(-2)", "Sommerfeld_factor_at_300_K": 0.009, "coefficient_at_300_K_cm³_per_s": 5.8e-10, "cross_section_cm²": {"150 K": 8.1e-18, "450 K": 1.8e-16}, "its_activation_energy_near_300_K_eV": 0.07}}, "hole_capture": {"reaction": "N_O–Sn_Hf(-2) + h⁺ → N_O–Sn_Hf(-1)", "centre": "attractive", "energy_released_eV": {"HSE06": 5.3, "DD-r²SCAN": 5.88, "HISS": 6.11, "r²SCAN": 4.48}, "barrier_on_the_curves_eV": {"HSE06": "over 2.5", "DD-r²SCAN": "over 2.5", "HISS": "over 2.5", "r²SCAN": "over 2.5"}, "Marcus's_barrier_eV": {"HSE06": "over 2.5", "DD-r²SCAN": "over 2.5", "HISS": "over 2.5", "r²SCAN": "over 2.5"}, "emitted_light_eV": {"HSE06": 4.07, "DD-r²SCAN": 4.53, "HISS": 4.68, "r²SCAN": 3.42}, "its_width_at_0_K_eV": {"HSE06": 0.57, "DD-r²SCAN": 0.58, "HISS": 0.59, "r²SCAN": 0.56}, "doubts_on_the_cross_section": "In HSE06 the capture releases over three times its relaxation energy, where one vibration gives far too little, and other routes usually take over. An attractive centre often captures much faster through its hydrogen-like states.", "direct_multiphonon_cross_section_at_300_K_cm²": {"HSE06": "under 1e-24", "DD-r²SCAN": "under 1e-24", "HISS": "under 1e-24", "r²SCAN": "under 1e-24"}, "in_HSE06": {"coupling_eV_per_u½Å": 0.015, "coupling_taken_at": "N_O–Sn_Hf(-2)", "Sommerfeld_factor_at_300_K": 30.0}}, "agreement_between_methods": {"the_level_lies": {"in the gap's upper half": "HSE06, DD-r²SCAN, HISS and r²SCAN"}, "the_lower_barrier_on_the_curves_is": {"the electron's": "HSE06, DD-r²SCAN, HISS and r²SCAN"}, "the_electron's_capture_is": {"not inverted": "HSE06, DD-r²SCAN, HISS and r²SCAN"}, "the_hole's_capture_is": {"inverted": "HSE06, DD-r²SCAN, HISS and r²SCAN"}, "range_of_λ_among_the_hybrids_as_percent_of_its_mean": 15}, "atoms_in_HSE06": {"orbital_that_takes_the_carrier": "By Löwdin's projections at x = 0.5 and one k-point, which can make like atoms differ, it has 39% on Sn1 (mostly s) and 7% on N1 (mostly p), and 5% on the half of the atoms that is furthest from the defect.", "bonds_and_near_distances_that_change_most_Å_from_-1_to_-2": ["O4–Sn1 2.165 → 2.502", "O3–Sn1 2.129 → 2.277", "O5–Sn1 2.247 → 2.380", "Hf5–O4 2.257 → 2.164", "Hf3–N1 2.217 → 2.127", "Hf4–O4 2.270 → 2.181"], "columns": "atom | place at x = 0, in Å from the defect's middle | move to x = 1, in Å | moments at x = 0 and 1, in μB | Bader charges likewise", "nearest_atoms": ["N1 | -0.35 -0.65 -0.71 | -0.03 -0.10 -0.08 | 0.00 0.10 | -1.73 -1.73", "Sn1 | 0.35 0.65 0.71 | 0.03 -0.01 -0.07 | 0.00 0.37 | 2.52 2.03", "O1 | 2.10 -0.36 1.01 | 0.06 0.01 -0.01 | 0.00 0.03 | -1.35 -1.36", "O2 | 1.44 2.22 -0.04 | 0.07 0.06 -0.05 | 0.00 0.06 | -1.35 -1.35", "O3 | 1.07 1.38 2.58 | 0.01 0.04 0.09 | 0.00 0.05 | -1.35 -1.35", "Hf1 | -1.89 -1.80 0.25 | -0.01 -0.01 -0.01 | 0.00 0.02 | 2.72 2.71", "O4 | -1.23 1.82 1.62 | -0.18 0.13 0.17 | 0.00 0.05 | -1.39 -1.40", "Hf2 | -1.46 0.33 -2.33 | 0.00 -0.02 0.00 | 0.00 0.03 | 2.73 2.71", "Hf3 | 0.70 -2.21 -1.88 | -0.01 -0.01 -0.01 | 0.00 0.03 | 2.74 2.72", "O5 | -0.79 -0.83 1.96 | -0.08 -0.06 0.01 | 0.00 0.03 | -1.40 -1.39", "O6 | -0.93 1.94 -1.07 | 0.00 0.00 0.00 | 0.00 0.02 | -1.39 -1.40", "O7 | -2.68 -1.19 -1.65 | -0.06 0.04 0.01 | 0.00 0.01 | -1.36 -1.36", "O8 | 0.09 -0.80 -3.37 | 0.02 0.01 -0.03 | 0.00 0.01 | -1.41 -1.41", "Hf4 | -0.11 2.89 3.28 | -0.03 -0.01 0.02 | 0.00 0.02 | 2.77 2.75", "Hf5 | -2.35 0.31 2.87 | 0.01 0.02 0.00 | 0.00 0.02 | 2.77 2.77"]}, "curves_in_HSE06": {"columns": "x | Q in u½Å | the cell's energy in eV above its own minimum, of N_O–Sn_Hf(-1) | of N_O–Sn_Hf(-2). Brackets mark a point that the curve leaves out, as one charge's electrons are changing their state there or before it, and a dash one that wasn't obtained.", "points": ["-1.22 | -2.71 | 2.651 | –", "-0.95 | -2.11 | 1.442 | –", "-0.66 | -1.47 | 0.637 | –", "-0.36 | -0.80 | 0.171 | (0.859)", "0.00 | 0.00 | 0.000 | (0.557)", "0.25 | 0.56 | 0.070 | 0.349", "0.50 | 1.11 | 0.263 | 0.166", "0.75 | 1.67 | 0.559 | 0.043", "1.00 | 2.23 | 0.947 | 0.000", "1.45 | 3.24 | 1.846 | 0.148", "1.91 | 4.25 | 2.981 | 0.598", "2.40 | 5.34 | 4.409 | 1.393", "2.92 | 6.50 | 6.185 | 2.592"]}, "host_crystal": {"primitive_cell_Å": ["5.1136 0.0000 -0.0068", "0.0000 5.1816 0.0000", "-0.8647 0.0000 5.2237"], "supercell_matrix": [[-1, 2, -1], [1, 2, 1], [2, -1, -1]], "nearest_image_Å": 12.4, "means_over_directions_in_r²SCAN": {"optical_permittivity": 4.55, "static_permittivity": 17.6, "mean_longitudinal_optical_phonon_meV": 83}, "masses_of_one_band_and_valley_in_HSE06": {"electron": {"density_of_states": 1.6, "harmonic_mean": 1.3}, "hole": {"density_of_states": 3.1, "harmonic_mean": 2.7}}}, "notes_on_the_results": {"notes_with_values_in_HSE06_unless_they_name_another_method": ["N_O–Sn_Hf(-2) is never the lowest charge (a negative U), by at least 0.21 eV: -1 and -3 are equal at 5.07 eV from the valence band's edge.", "In the search for starts this pair at -2 lay above its separated parts at every Fermi level, so there it isn't bound, and would last only while they can't move.", "When the lowest N_O–Sn_Hf(-2) was given a hole, it relaxed to a state 0.16 eV above the lowest N_O–Sn_Hf(-1)."]}, "run_times": ["HSE06 relaxation and search for lower electronic states in our DFT code, 4 runs (144 atoms): 30 to 39 s each on one H100.", "HSE06 in our DFT code: both charges' relaxations, the points of both curves, and the searches for lower electronic states (144 atoms): 226 s on one H100.", "HSE06 relaxation of the perfect supercell, and band edges in the primitive cell, in our DFT code (144 atoms): 19 s on one H200.", "HSE06 electron–phonon couplings with the band edges in our DFT code (144 atoms): 167 s on one H100.", "DD-r²SCAN in our DFT code: both charges' relaxations, the points of both curves, and the searches for lower electronic states (144 atoms): 250 s on one H100.", "DD-r²SCAN relaxation of the perfect supercell, and band edges in the primitive cell, in our DFT code (144 atoms): 17 s on one H200.", "HISS in our DFT code: both charges' relaxations, the points of both curves, and the searches for lower electronic states (144 atoms): 254 s on one H100.", "HISS relaxation of the perfect supercell, and band edges in the primitive cell, in our DFT code (144 atoms): 49 s on one H200.", "r²SCAN in our DFT code: both charges' relaxations, the points of both curves, and the searches for lower electronic states (144 atoms): 1,054 s on 32 vCPUs (Intel Xeon 6975P-C).", "r²SCAN relaxation of the perfect supercell, and band edges in the primitive cell, in our DFT code (144 atoms): 20 s on 32 vCPUs (AMD EPYC)."]}